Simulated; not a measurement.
{"formula": "Sr2CrNbO6", "space_group": "Fm-3m", "property": "dielectric response", "method": {"name": "r²SCAN+U (U = 1 eV on Cr) finite displacements for the vibrations and the Born charges, by forces and Berry phases, and HSE06 perturbation theory for the electronic permittivity, at 0 K, in its magnetic order and averaged over that order's domains", "program": "dft", "known_error": "In our tests of this method on magnetic insulators in which HSE06 gave a value, most of them with a U, the electronic permittivity was typically 5% from the measured one (12 crystals, whose mean errors reached 10%), and the static one typically 7% (15, many measured at room temperature, whose mean errors reached 21%)."}, "notes": ["Perturbation theory here doesn't take r²SCAN with spin, so the electronic permittivity is HSE06's, on the same structure.", "The indices and the reflectance, at normal incidence, hold well below the gap and above the vibrations, and the polarisability is by Clausius and Mossotti's relation.", "Tensors have x along a and y in the plane of a and b, and a Born tensor is that of the atom at its site's listed position, with a row for each direction of the field.", "The listed frequencies are harmonic, at Γ and transverse, with each degenerate set given once, and a negative one is imaginary. Stability away from Γ wasn't calculated.", "The remaining notes are on the crystal's structure and ground state.", "In our tests on oxides, the gap in r²SCAN with a U missed measured ones by 0.5 eV on average, and was about as often too wide as too narrow.", "r²SCAN+U can choose the wrong magnetic order, or give one to a crystal that really has none."], "caution": "Some of these results are doubtful; see the notes after them.", "values": {"static_permittivity": null, "electronic_permittivity": 4.7, "ionic_permittivity": null, "refractive_index": 2.17, "principal_refractive_indices": [2.168, 2.168, 2.168], "birefringence": 0.0, "reflectance_below_the_gap": 0.136, "electronic_polarisability_Å3_per_formula_unit": 16.2, "static_permittivity_tensor": null, "electronic_permittivity_tensor": [[4.7, 0, 0], [0, 4.7, 0], [0, 0, 4.7]], "born_charges_e": [{"site": "Sr", "mean": 2.56}, {"site": "Cr", "mean": 3.91}, {"site": "Nb", "mean": 7.4}, {"site": "O", "mean": -2.74, "tensor": [[-4.8, 0, 0], [0, -1.71, 0], [0, 0, -1.71]]}], "infrared_active_frequencies_cm-1": [130, 321, 381, 586], "permittivity_that_each_adds": null, "other_optical_frequencies_cm-1": [-88, 127, 272, 426, 632, 845], "highest_polar_longitudinal_frequency_cm-1": 800}, "structure": {"cell": {"a": 7.889}, "sites": [["Sr", "8c", 0.25, 0.25, 0.25], ["Cr", "4a", 0, 0, 0], ["Nb", "4b", 0.5, 0.5, 0.5], ["O", "24e", 0.2496, 0, 0]], "relaxed_in": "r²SCAN+U (U = 1 eV on Cr)", "starting_structure": "a calculated one from the Materials Project"}, "ground_state": {"method": "r²SCAN+U", "program": "dft", "energy_above_hull_meV_per_atom": 0, "magnetic_order": "antiferromagnetic"}, "notes_on_the_results": {"notes": ["The static permittivity is too unsure to count as a result. A vibration at Γ is imaginary, at 88i cm⁻¹, so in r²SCAN+U the crystal would distort, unless zero-point motion or heat holds it. The ions' response holds only at a minimum. Moving the atoms along the vibration at 88i cm⁻¹ would lower the space group to I4/m, R-3 or C2/m, or further, depending on how its components are combined. As calculated, the static permittivity would be 25.6.", "The lowest optical vibration's kinetic energy is 100% O, and the highest one's 100% O.", "The structure's symmetry forbids piezoelectricity.", "For comparison, the crystal was relaxed again and calculated wholly in PBEsol, with a U of 2.8 eV on Cr. Its volume there is 1.4% smaller. Its gap on the k-mesh is then 1.84 eV. That gives a mean electronic permittivity of 5.75 and no firm static one, with the lowest vibration at 101i cm⁻¹. That relaxation, and any run in PBEsol with phonons or Berry phases, count in this record's times, but not in its values."]}, "run_times": {"this_property": ["r²SCAN+U finite-difference Γ-point phonons with their ground state (20 atoms, 64 k-points, spin-polarised): 2.5 min on 16 vCPUs (AMD EPYC).", "r²SCAN+U single point with Berry-phase polarisation, 5 runs (20 atoms, 144 k-points, spin-polarised): 25 to 76 s each on 4 vCPUs, summing to 5.5 min.", "r²SCAN+U single point with Berry-phase polarisation, 8 runs (20 atoms, 144 k-points, spin-polarised): 17 to 32 s each on 16 vCPUs, summing to 3.0 min.", "HSE06 single point (20 atoms, 36 k-points, spin-polarised): 96 s on 16 vCPUs (Intel Xeon).", "HSE06 DFPT permittivity and Born charges with their ground state (20 atoms, 36 k-points, further k-points of its own for the field's response, spin-polarised): 3.1 min on 32 vCPUs (AMD EPYC).", "PBEsol+U single point, 2 runs (20 atoms, spin-polarised): 12 s (36 k-points) and 17 s (150 k-points) on 4 vCPUs (AMD EPYC).", "PBEsol+U relaxation (20 atoms, 36 k-points, spin-polarised, 5 steps): 19 s on 4 vCPUs (AMD EPYC).", "PBEsol+U single point with band energies (20 atoms, 150 k-points, bands at 50 k-points, spin-polarised): 18 s on 16 vCPUs (AMD EPYC).", "PBEsol+U single point with band energies (20 atoms, 150 k-points, bands at 16 k-points, spin-polarised): 24 s on 4 vCPUs (AMD EPYC).", "PBEsol+U DFPT Γ-point phonons, permittivity and Born charges with their ground state (20 atoms, 64 k-points, further k-points of its own for the field's response, spin-polarised): 90 s on 16 vCPUs (Intel Xeon).", "Together these used 4.5 vCPU-hours."]}}